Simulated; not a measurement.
{"formula": "Mg2Ag3Sn", "space_group": "P2/m", "property": "orbital make-up of the electronic states", "method": {"name": "r²SCAN, with Löwdin's projections of the states", "program": "our DFT code", "known_error": "In our tests on 61 crystals, our DFT code and VASP agreed within 0.05 eV on a centre and 1 point on a share nine times in ten, but another choice of orbitals often changes a share by 10 to 60% of itself, and typically moves a centre by 0.1 eV, or by 0.3 for an early metal's d and 0.7 for a metal's p."}, "notes": ["Our DFT code projects the states on free atoms' orbitals, made orthogonal by Löwdin's method, and our own script averages over energy, so counts and shares are approximate.", "A shell's centre is the mean energy of the middle 80% of its filled states, over all its element's atoms, and its marks are the means around their 10% and 90% points. Its count includes its share of the bonds, so a formally empty shell has one too.", "Energies are from the Fermi level, and states are counted down to −12 eV, or −17 for Sn 5s and Sn 5p. A shell may have gaps between its marks, so its centre is a mean and needn't be a level. Weight in a distant band can pull a mark far out, and the centre too.", "Densities of states are of both spins, and are converged to about 5%, except beside narrow peaks and in dips. Those at the Fermi level are averaged over about 0.1 eV, so beside a steep edge they take in its tail.", "These states are calculated without spin–orbit coupling, which would split Sn 5p."], "caution": "Some of these results are doubtful; see the notes after them.", "structure": {"cell": {"a": 4.858, "b": 6.469, "c": 7.65, "beta": 108.05}, "sites": [["Mg", "1a", 0, 0, 0], ["Mg", "1b", 0, 0.5, 0], ["Mg", "2m", 0.3716, 0, 0.6673], ["Ag", "2j", 0.5, 0.2317, 0], ["Ag", "4o", 0.1208, 0.2329, 0.3312], ["Sn", "2n", 0.3792, 0.5, 0.6808]], "relaxed_in": "r²SCAN", "starting_structure": "a calculated one from the Alexandria database"}, "values": {"filled_shells": {"Ag 4d": {"electrons_per_atom": 9.9, "centre_eV": -5.54, "lower_mark_eV": -6.3, "upper_mark_eV": -4.7}, "Sn 5s": {"electrons_per_atom": 1.7, "centre_eV": -7.41, "lower_mark_eV": -9.8, "upper_mark_eV": -1.9}, "Sn 5p": {"electrons_per_atom": 3.4, "centre_eV": -3.3, "lower_mark_eV": -6.6, "upper_mark_eV": -0.7}}, "states_at_the_fermi_level_per_eV_per_atom": 0.23, "mean_states_per_eV_per_atom_in_ranges_from_the_fermi_level": {"−1.5 to 0 eV": 0.27, "−0.3 to 0 eV": 0.21, "0 to 0.3 eV": 0.24, "0 to 1.5 eV": 0.29}, "shares_at_the_fermi_level_percent": {"Sn 5p": 31, "Ag 4d": 6, "Sn 5s": 5, "the rest": 59}, "states_at_the_fermi_level_per_eV_per_atom_of_its_element": {"Ag 4d": 0.027, "Sn 5s": 0.066, "Sn 5p": 0.41}}, "ground_state": {"method": "r²SCAN", "program": "our DFT code", "energy_above_hull_meV_per_atom": 53, "magnetic_order": "none"}, "notes_on_the_results": {"notes": ["Within 1.5 eV of the Fermi level the density of states, per eV and atom and averaged over about 0.1 eV, is highest (0.38) at +0.50 eV. Within 1.5 eV of the Fermi level it is lowest (0.21) at −0.15 eV.", "The rest of the states lies in shells that aren't named, such as most elements' outer s, or in no orbital, as between the atoms. At the Fermi level it is so large that the named shells are a poor description. Most metals' empty p shells aren't projected on, so their neighbours' counts and shares take in part of that weight."]}, "run_times": {"this_property": ["Our DFT code, r²SCAN single point with density of states (12 atoms, 240 k-points, 1,260-point k-mesh for the density of states): 57 s on 16 vCPUs (AMD EPYC)."]}}